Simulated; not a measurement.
{"formula": "BaMg2InGa", "space_group": "I4mm", "property": "plasma frequency and Fermi velocity", "method": {"name": "r²SCAN", "program": "The DFT code and BoltzTraP2 26.3.1", "known_error": "In our tests on 28 metals, its plasma frequencies missed the measured ones by 13% in the median and were mostly too high, most of all in the magnets Fe and FeSn, at 1.7 and 2.6 times the measured."}, "notes": ["BoltzTraP2 interpolated the bands from 153 irreducible k-points. The sums over the Fermi surface are at 300 K, without spin–orbit coupling. The plasma frequency is Drude's, unscreened. All electrons are taken to have one mean free path λ, which isn't calculated. Correlations that make electrons heavier are left out."], "values": {"plasma_frequency_eV": 4.57, "rms_fermi_velocity_1e5_m_per_s": 7.31, "resistivity_times_mean_free_path_1e-16_ohm_m2": 17.7, "lowest_plasma_frequency_eV": 4.2, "highest_plasma_frequency_eV": 5.23, "resistivity_times_mean_free_path_along_best_axis_1e-16_ohm_m2": 14.9, "resistivity_times_mean_free_path_along_worst_axis_1e-16_ohm_m2": 19.6}, "structure": {"cell": {"a": 4.798, "c": 12.089}, "sites": [["Ba", "2a", 0, 0, 0], ["Mg", "4b", 0, 0.5, 0.2392], ["In", "2a", 0, 0, 0.387], ["Ga", "2a", 0, 0, 0.6139]], "relaxed_in": "r²SCAN", "starting_structure": "a calculated one from the Open Quantum Materials Database"}, "ground_state": {"method": "r²SCAN", "program": "dft", "energy_above_hull_meV_per_atom": 3, "magnetic_order": "none"}, "notes_on_the_results": {"notes": ["The plasma frequency is 4.20 eV in the ab plane and 5.23 along c, with a root mean square of 4.57. On their own k-mesh, these sums have 0.42 states per eV and atom at the Fermi level.", "The resistivity times λ is 19.6 × 10⁻¹⁶ Ω m² in the ab plane and 14.9 along c, with a harmonic mean of 17.7."]}, "run_times": {"this_property": ["r²SCAN single point with band energies, 2 runs (5 atoms, 400 k-points): 16 s (bands at 60 k-points) and 24 s (bands at 153 k-points) on 4 vCPUs (AMD EPYC).", "r²SCAN single point with band energies (5 atoms, 400 k-points, bands at 320 k-points): 15 s on 16 vCPUs (AMD EPYC).", "BoltzTraP2, band interpolation and Boltzmann transport, 2 runs (5 atoms, 4 bands): 7 s (60 irreducible k-points) and 8 s (153 irreducible k-points) on 4 vCPUs (Intel Xeon).", "Together these used 7.7 vCPU-minutes."]}}